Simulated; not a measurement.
{"material": "amorphous SnO₂ on 4H-SiC", "family": "amorphous insulators on GaN and silicon carbide", "design": {"channel": "4H-SiC", "host": "Sn", "guest": null, "share": 0.4, "nitrogen": 0}, "what": "one cell of amorphous SnO₂", "formula": "Sn37O74", "method": "Quenched from the melt with the learned potential PET-MAD, which also gave the vibrations, and relaxed with its cell in r²SCAN (our DFT code). The gap with vibrations is from one snapshot, so its difference from the gap at rest is noisy. A gap is at Γ. It passes over one filled level for every 20 anions, and up to as many empty ones that are spread over fewer than ten atoms. The optical permittivity is from r²SCAN in VASP.", "check_against_measurements": {"summary": "Barriers for holes were compared with 18 photoemission values from three groups, mostly of simple oxides on GaN. A change of insulator within one group's values was 0.63 eV off, against 1.03 eV for predicting no change, but among the metal oxides alone it was hardly better than predicting no change. Barriers for electrons failed the same check (1.6 eV off, no better than no change), and oxynitrides, the interface's own dipole and the other properties are unchecked.", "properties": {"barrier for holes": {"bar": "missed, with an error in a change of 0.63 eV, where 0.5 was allowed and predicting no change gives 1.03", "least_change_taken_as_resolved": "0.65 eV"}}, "failed": {"barrier for electrons": "an error in a change of 1.63 eV, against a bar of 0.50 and 1.60 for predicting no change"}}, "known_limit": "Against 12 measured cases on GaN and SiC, ten of this method's conduction edges were within about 0.8 eV, as often high as low. MgO's was about 3 eV too low, and that of an oxide of Al and Ti 1.5 eV too high. So a change in the barrier for electrons between insulators was no better than predicting none.", "caveats": ["By our own rule, a cell is partly crystallised if its cations' strongest Bragg peak is over half a perfect crystal's. Glassy ones have 0.15 to 0.4 of it, and some lie between.", "The hybrid's gaps of these glasses can miss those of real films by about 2 eV either way. Silica's is 9.9 eV against a measured 8.9 (Afanas'ev and Stesmans, 2000), and MgO's barriers on GaN are 2.3 eV for holes and 0.1 for electrons, against a measured 1.2 and 2.8 (Supardan and colleagues, 2019)."], "quench_ps": 14.1, "partly_crystallised": false, "density_g_cm3": 6.185, "optical_permittivity_zz": 4.257, "gap_ev": {"r2scan": 1.279, "hse06": 2.297, "dielectric_dependent_pbe0": 2.885, "dielectric_dependent_pbe0_with_vibrations": 2.788}, "cations": {"Sn": {"anions_around": 5.784, "median_bond_angstrom": 2.072}}, "largest_force_left_ev_angstrom": 0.033, "structure_from_learned_potential": {"lattice_angstrom": [[11.465, 0.0, 0.0], [0.0, 11.465, 0.0], [0.0, 0.0, 11.465]], "sites_fractional": [["Sn", 0.4086, 0.5, 0.9434], ["O", 0.6217, 0.2773, 0.6823], ["O", 0.3315, 0.6798, 0.6776], ["Sn", 0.9288, 0.7198, 0.1934], ["Sn", 0.1949, 0.8434, 0.2232], ["Sn", 0.7086, 0.829, 0.9742], ["Sn", 0.0602, 0.9436, 0.6945], ["O", 0.0048, 0.5369, 0.6877], ["O", 0.449, 0.0956, 0.2203], ["O", 0.3715, 0.6317, 0.458], ["O", 0.4436, 0.6794, 0.9006], ["O", 0.8316, 0.3272, 0.085], ["Sn", 0.3835, 0.5172, 0.6078], ["O", 0.0331, 0.2807, 0.2141], ["Sn", 0.7979, 0.7563, 0.7047], ["O", 0.5733, 0.4536, 0.9354], ["O", 0.799, 0.2731, 0.3673], ["O", 0.927, 0.0836, 0.0717], ["O", 0.0913, 0.2437, 0.9847], ["O", 0.2099, 0.4877, 0.6195], ["Sn", 0.5043, 0.0473, 0.8841], ["O", 0.2352, 0.6682, 0.2355], ["O", 0.5488, 0.3472, 0.1705], ["O", 0.258, 0.2219, 0.1477], ["O", 0.3651, 0.3275, 0.9805], ["O", 0.6327, 0.7199, 0.0911], ["Sn", 0.6985, 0.266, 0.5186], ["O", 0.7681, 0.993, 0.9455], ["Sn", 0.4884, 0.7323, 0.7416], ["O", 0.1453, 0.7042, 0.5048], ["Sn", 0.2537, 0.2215, 0.8861], ["O", 0.5938, 0.6367, 0.3543], ["O", 0.1868, 0.0622, 0.7947], ["O", 0.1699, 0.4382, 0.1168], ["Sn", 0.331, 0.0369, 0.68], ["Sn", 0.6036, 0.0642, 0.281], ["O", 0.3004, 0.8436, 0.0641], ["Sn", 0.6308, 0.7914, 0.2724], ["Sn", 0.1335, 0.4824, 0.7944], ["O", 0.7307, 0.0943, 0.563], ["O", 0.8624, 0.8311, 0.0787], ["O", 0.1492, 0.0196, 0.2487], ["O", 0.2389, 0.5662, 0.9176], ["Sn", 0.2393, 0.9361, 0.9238], ["O", 0.0901, 0.8604, 0.8505], ["O", 0.5412, 0.9, 0.9795], ["Sn", 0.9971, 0.3861, 0.0621], ["Sn", 0.4052, 0.6046, 0.2856], ["O", 0.3856, 0.9195, 0.8131], ["O", 0.7905, 0.2269, 0.8747], ["O", 0.229, 0.8997, 0.6371], ["Sn", 0.1681, 0.0654, 0.4204], ["Sn", 0.8477, 0.4525, 0.6526], ["O", 0.444, 0.3731, 0.5358], ["Sn", 0.9473, 0.9382, 0.9524], ["O", 0.1105, 0.9867, 0.0276], ["O", 0.8459, 0.2717, 0.6351], ["Sn", 0.0946, 0.1331, 0.1226], ["O", 0.7343, 0.8506, 0.5781], ["O", 0.4619, 0.0696, 0.5617], ["O", 0.7884, 0.4912, 0.2742], ["O", 0.2512, 0.1346, 0.5612], ["Sn", 0.997, 0.7952, 0.4695], ["Sn", 0.6069, 0.964, 0.5733], ["O", 0.6246, 0.0244, 0.7533], ["O", 0.3371, 0.0851, 0.981], ["O", 0.4531, 0.7736, 0.2371], ["O", 0.4028, 0.5899, 0.1004], ["O", 0.2755, 0.2145, 0.3666], ["Sn", 0.7131, 0.3472, 0.2192], ["Sn", 0.5949, 0.4287, 0.7669], ["O", 0.9622, 0.7998, 0.6427], ["O", 0.6476, 0.7677, 0.8043], ["O", 0.667, 0.9346, 0.1836], ["O", 0.4057, 0.4433, 0.7714], ["O", 0.5463, 0.5795, 0.6634], ["Sn", 0.0805, 0.5382, 0.5119], ["O", 0.3685, 0.4389, 0.3023], ["Sn", 0.4051, 0.2193, 0.4808], ["Sn", 0.4411, 0.2221, 0.1039], ["O", 0.9862, 0.5624, 0.1483], ["Sn", 0.4584, 0.759, 0.0564], ["O", 0.8545, 0.7952, 0.866], ["Sn", 0.7686, 0.1535, 0.0266], ["O", 0.8006, 0.6233, 0.5917], ["O", 0.1759, 0.3199, 0.7736], ["O", 0.0264, 0.8246, 0.2995], ["O", 0.263, 0.8922, 0.3909], ["Sn", 0.228, 0.353, 0.2604], ["O", 0.0852, 0.7637, 0.0933], ["O", 0.5961, 0.9319, 0.3975], ["Sn", 0.7572, 0.584, 0.4186], ["O", 0.9259, 0.0265, 0.7738], ["O", 0.029, 0.1629, 0.4332], ["O", 0.7091, 0.4416, 0.5205], ["O", 0.7571, 0.4901, 0.789], ["O", 0.4017, 0.1623, 0.7826], ["O", 0.7128, 0.168, 0.1919], ["O", 0.9445, 0.4252, 0.5064], ["Sn", 0.3054, 0.7805, 0.5295], ["O", 0.5719, 0.2044, 0.4045], ["O", 0.796, 0.7375, 0.3129], ["Sn", 0.9702, 0.3086, 0.3817], ["O", 0.0492, 0.9592, 0.5133], ["O", 0.1152, 0.4232, 0.3761], ["O", 0.95, 0.6319, 0.421], ["Sn", 0.7774, 0.1348, 0.7338], ["O", 0.576, 0.1582, 0.9961], ["O", 0.0249, 0.4977, 0.9335], ["Sn", 0.1533, 0.6041, 0.0755], ["O", 0.4725, 0.8426, 0.6013]]}, "structure_after_r2scan": {"lattice_angstrom": [[11.39, 0.156, -0.148], [0.156, 11.323, -0.314], [-0.148, -0.314, 11.621]], "sites_fractional": [["Sn", 0.4115, 0.4977, 0.9402], ["O", 0.6182, 0.2757, 0.6773], ["O", 0.3321, 0.6851, 0.6716], ["Sn", 0.9266, 0.7317, 0.1859], ["Sn", 0.1963, 0.8437, 0.2214], ["Sn", 0.7076, 0.8315, 0.9778], ["Sn", 0.0634, 0.9484, 0.6953], ["O", 0.0047, 0.5472, 0.6987], ["O", 0.4534, 0.1031, 0.214], ["O", 0.377, 0.6269, 0.4501], ["O", 0.4449, 0.6782, 0.8986], ["O", 0.8251, 0.3312, 0.0873], ["Sn", 0.3847, 0.5174, 0.6116], ["O", 0.0289, 0.2869, 0.2107], ["Sn", 0.8026, 0.7648, 0.7059], ["O", 0.5771, 0.4474, 0.9363], ["O", 0.7939, 0.2553, 0.3713], ["O", 0.9247, 0.0879, 0.0655], ["O", 0.0852, 0.241, 0.9837], ["O", 0.211, 0.4861, 0.6262], ["Sn", 0.504, 0.0457, 0.8848], ["O", 0.2373, 0.667, 0.2271], ["O", 0.5563, 0.36, 0.1787], ["O", 0.2555, 0.2204, 0.1465], ["O", 0.3614, 0.3312, 0.9863], ["O", 0.6391, 0.7167, 0.0862], ["Sn", 0.7004, 0.2612, 0.5203], ["O", 0.7599, 0.9938, 0.942], ["Sn", 0.4865, 0.7409, 0.7461], ["O", 0.1474, 0.7044, 0.5013], ["Sn", 0.2473, 0.2197, 0.8939], ["O", 0.6107, 0.628, 0.3507], ["O", 0.1849, 0.0626, 0.7922], ["O", 0.1634, 0.4377, 0.1197], ["Sn", 0.3282, 0.0423, 0.6775], ["Sn", 0.6067, 0.0633, 0.2798], ["O", 0.302, 0.8425, 0.0642], ["Sn", 0.6356, 0.7862, 0.2745], ["Sn", 0.1346, 0.4833, 0.7964], ["O", 0.729, 0.0874, 0.5646], ["O", 0.8627, 0.8427, 0.0757], ["O", 0.1434, 0.0186, 0.2453], ["O", 0.2394, 0.5683, 0.9202], ["Sn", 0.2439, 0.9303, 0.9208], ["O", 0.0995, 0.8553, 0.8398], ["O", 0.5379, 0.9012, 0.9827], ["Sn", 0.9908, 0.3883, 0.0612], ["Sn", 0.4045, 0.5981, 0.2774], ["O", 0.3886, 0.9138, 0.8065], ["O", 0.7812, 0.2304, 0.8767], ["O", 0.2305, 0.9039, 0.6284], ["Sn", 0.1594, 0.0694, 0.4198], ["Sn", 0.8506, 0.4516, 0.6582], ["O", 0.4398, 0.3751, 0.5247], ["Sn", 0.9463, 0.9402, 0.9453], ["O", 0.1106, 0.9872, 0.0184], ["O", 0.8457, 0.2682, 0.6411], ["Sn", 0.093, 0.1336, 0.121], ["O", 0.7336, 0.8437, 0.5745], ["O", 0.457, 0.0682, 0.5611], ["O", 0.8277, 0.4631, 0.3025], ["O", 0.2467, 0.1417, 0.561], ["Sn", 0.9979, 0.8009, 0.4686], ["Sn", 0.604, 0.9606, 0.57], ["O", 0.62, 0.0256, 0.7505], ["O", 0.3356, 0.0808, 0.9778], ["O", 0.4589, 0.7675, 0.2391], ["O", 0.4143, 0.5871, 0.0976], ["O", 0.2688, 0.2131, 0.3664], ["Sn", 0.719, 0.3413, 0.229], ["Sn", 0.5996, 0.43, 0.77], ["O", 0.9643, 0.8064, 0.6389], ["O", 0.6507, 0.7738, 0.8053], ["O", 0.6686, 0.9266, 0.1858], ["O", 0.4071, 0.4405, 0.7692], ["O", 0.5464, 0.578, 0.6716], ["Sn", 0.0796, 0.542, 0.5242], ["O", 0.3674, 0.4307, 0.2844], ["Sn", 0.401, 0.2151, 0.4796], ["Sn", 0.4426, 0.2349, 0.1108], ["O", 0.9768, 0.5676, 0.1445], ["Sn", 0.4624, 0.7569, 0.0578], ["O", 0.8627, 0.7927, 0.8668], ["Sn", 0.7621, 0.158, 0.0231], ["O", 0.7959, 0.6192, 0.6048], ["O", 0.174, 0.317, 0.779], ["O", 0.03, 0.8201, 0.3028], ["O", 0.2616, 0.8933, 0.3893], ["Sn", 0.2175, 0.353, 0.2633], ["O", 0.0829, 0.7664, 0.0912], ["O", 0.5972, 0.9316, 0.394], ["Sn", 0.7666, 0.5823, 0.429], ["O", 0.9225, 0.0253, 0.7774], ["O", 0.0221, 0.1725, 0.413], ["O", 0.7138, 0.4382, 0.5202], ["O", 0.7628, 0.4846, 0.7956], ["O", 0.3988, 0.1623, 0.7888], ["O", 0.7115, 0.1632, 0.1873], ["O", 0.9556, 0.4175, 0.523], ["Sn", 0.3096, 0.7796, 0.5226], ["O", 0.5689, 0.1972, 0.4084], ["O", 0.8037, 0.7354, 0.3085], ["Sn", 0.9581, 0.3243, 0.3738], ["O", 0.0434, 0.97, 0.5158], ["O", 0.1092, 0.4342, 0.3774], ["O", 0.9444, 0.6331, 0.4403], ["Sn", 0.7705, 0.1374, 0.7333], ["O", 0.5714, 0.1651, 0.9971], ["O", 0.0277, 0.4975, 0.9373], ["Sn", 0.145, 0.5999, 0.0706], ["O", 0.4754, 0.8385, 0.5974]]}, "run_times": ["r²SCAN and HSE06 on the channel's crystal in our DFT code (8 atoms): 8 s on 16 vCPUs (Intel Xeon).", "melt, quench and vibrations of the glass with PET-MAD, 6 runs (111 atoms): 838 to 2,584 s each on 4 vCPUs (AMD EPYC, Intel Xeon).", "r²SCAN relaxation of the glass in our DFT code, 6 runs (111 atoms): 96 to 337 s each on 16 vCPUs (AMD EPYC).", "levels of the glass in our DFT code, once with HSE06 and twice with dielectric-dependent PBE0, 6 runs (111 atoms): 281 to 1,157 s each on 16 vCPUs (AMD EPYC, Intel Xeon).", "melt and quench of the insulator on the channel with PET-MAD, 10 runs (282 atoms): 877 to 2,039 s each on 16 vCPUs (AMD EPYC, Intel Xeon).", "r²SCAN relaxation of the stack in our DFT code, 10 runs (378 atoms): 220 to 1,164 s each on 16 vCPUs (AMD EPYC, Intel Xeon)."]}